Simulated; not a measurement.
{"formula": "Cs2RbOF", "space_group": "Cmcm", "property": "relaxed structure and formation energy", "method": {"name": "r²SCAN+rVV10", "program": "dft"}, "notes": ["A learned potential took the relaxation's first steps, and DFT finished it. No distortion of lower symmetry was looked for, except any that an order of spins or orbitals brings, so the crystal may be unstable against one.", "The hull is built from a list of measured and predicted phases of these elements, in the same method. Most of those were relaxed by a learned potential and then loosely by DFT, which in a few left the potential's cell as it was.", "The formation energy is relative to bcc Cs, bcc Rb, O₂ molecules and F₂ molecules.", "Our list of phases has no other structure of this formula, so none was compared.", "The gap in r²SCAN+rVV10 is typically 20 to 30% too narrow, by our tests."], "values": {"formation_energy_eV_per_atom": -1.837, "energy_above_hull_meV_per_atom": 47, "cohesive_energy_eV_per_atom": 3.06, "band_gap_eV": 1.99, "gap_is_direct": false, "least_direct_gap_eV": 2.18, "density_g_per_cm3": 4.7, "volume_Å3_per_atom": 27.29, "magnetic_order": "none", "dimensions_of_bonding": 3, "is_polar": false, "nearest_neighbours_Å": {"Rb–F": 2.74, "Rb–O": 2.78, "Cs–O": 2.82}, "neighbours": {"Cs": "2 O at 2.82 Å (92° apart) and 3 F (2 at 3.31 and 1 at 3.32 Å) [distorted CsO₂F₃ square pyramid]", "Rb": "2 F at 2.74 Å and 2 O at 2.78 Å [RbF₂O₂ tetrahedron, angles 96 to 126°]", "O": "2 Rb at 2.78 Å and 4 Cs at 2.82 Å", "F": "2 Rb at 2.74 Å (96° apart) and 6 Cs (4 at 3.31 and 2 at 3.32 Å)"}, "shortest_distances_of_other_pairs_Å": {"Cs–Rb": 3.73, "Cs–Cs": 3.77}, "lowest_mixture_of_other_formulas": [{"formula": "Cs2O", "space_group": "R-3m", "share_of_atoms": 0.6, "formation_energy_eV_per_atom": -1.195, "structure_is_from": "the Materials Project"}, {"formula": "RbF", "space_group": "Fm-3m", "share_of_atoms": 0.4, "formation_energy_eV_per_atom": -2.916, "structure_is_from": "the Materials Project"}], "energy_above_that_mixture_meV_per_atom": 47}, "structure": {"cell": {"a": 4.068, "b": 13.532, "c": 9.914}, "sites": [["Cs", "8f", 0, 0.3628, 0.0601], ["Rb", "4c", 0, 0.0935, 0.25], ["O", "4a", 0, 0, 0], ["F", "4c", 0, 0.7293, 0.25]], "relaxed_in": "r²SCAN+rVV10", "before_relaxation": {"source": "a calculated one from the Alexandria database", "space_group": "Cmcm", "cell": {"a": 4.214, "b": 13.993, "c": 10.304}, "sites": [["Cs", "8f", 0, 0.3675, 0.0567], ["Rb", "4c", 0, 0.0912, 0.25], ["O", "4a", 0, 0, 0], ["F", "4c", 0, 0.7189, 0.25]]}}, "notes_on_the_results": {"notes": ["No moments survive from a start with parallel spins.", "The band gap is indirect, from the zone-boundary point k = (0.5, 0.5, 0) to Γ. The least direct gap lies at Γ. Here k is in the reciprocal axes of the conventional cell."], "on_the_method": {"known_error": "On compounds with a large volume per atom in our tests, it missed measured formation enthalpies by 0.06 eV per atom and volumes by 1.7% on average. Its competing phases and elements may have used any of our builds. Put on one zero, their energies agreed within 0.13 meV per atom in nine of ten, but about one magnetic run in fifty ended in another state."}}, "run_times": {"relaxation_and_ground_state": ["The learned potential PET-MAD, first guess at the structure, which DFT may not use (10 atoms): 12 s on 4 vCPUs (Intel Xeon).", "r²SCAN+rVV10 single point, 2 runs (10 atoms): 14 s (48 k-points, spin-polarised) and 17 s (144 k-points) on 4 vCPUs (Intel Xeon).", "r²SCAN+rVV10 relaxation (10 atoms, 48 k-points, 5 steps): 17 s on 4 vCPUs (Intel Xeon).", "r²SCAN+rVV10 single point with band energies (10 atoms, 48 k-points, bands at 62 k-points): 12 s on 16 vCPUs (Intel Xeon).", "r²SCAN+rVV10 single point with band energies (10 atoms, 48 k-points, bands at 25 k-points): 20 s on 4 vCPUs (Intel Xeon).", "Together these used 8.5 vCPU-minutes."]}}